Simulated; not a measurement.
{"formula": "Cs2CdSn3Se8", "space_group": "P2_12_12_1", "property": "point defect", "of": {"defect": "Se vacancy", "site": ["Se", "4a", 0.0337, 0.8682, 0.4587]}, "method": {"name": "HSE06 supercell at one k-point, with the atoms held where r²SCAN+rVV10 left them after a search in PBEsol, and corrected for its size", "program": "VASP 6.6.1, with our DFT code for the band gap and the permittivities, and pydefect 0.10.1 for the correction", "known_error": "Seven anion vacancies' levels were 0.5 eV from measured ones on average."}, "notes": ["The remaining notes are on the crystal's structure and ground state.", "The gap in r²SCAN+rVV10 is typically 20 to 30% too narrow, by our tests."], "caution": "Some of these results are doubtful; see the notes after them.", "values": {"host_band_gap_eV": 2.02, "stable_charges": [2, 0], "further_charges_may_be_stable": true, "transition_levels": [{"charges": "+2/0", "above_valence_band_eV": 0.36, "below_conduction_band_eV": 1.65}]}, "structure": {"cell": {"a": 7.962, "b": 12.67, "c": 18.559}, "sites": [["Cs", "4a", 0.2442, 0.1844, 0.1565], ["Cs", "4a", 0.249, 0.8787, 0.0499], ["Cd", "4a", 0.0169, 0.9978, 0.3461], ["Sn", "4a", 0.0077, 0.479, 0.6535], ["Sn", "4a", 0.2341, 0.4258, 0.9847], ["Sn", "4a", 0.2393, 0.4433, 0.3231], ["Se", "4a", 0.0088, 0.1163, 0.9499], ["Se", "4a", 0.0151, 0.107, 0.7376], ["Se", "4a", 0.0253, 0.8751, 0.2298], ["Se", "4a", 0.0337, 0.8682, 0.4587], ["Se", "4a", 0.2358, 0.6323, 0.1588], ["Se", "4a", 0.2352, 0.6239, 0.9542], ["Se", "4a", 0.2411, 0.8596, 0.8506], ["Se", "4a", 0.2411, 0.6418, 0.3546]], "relaxed_in": "r²SCAN+rVV10", "starting_structure": "a measured one from the Crystallography Open Database"}, "ground_state": {"method": "r²SCAN+rVV10", "program": "our DFT code", "energy_above_hull_meV_per_atom": 0, "magnetic_order": "none"}, "notes_on_the_results": {"notes": ["Charges from +2 to 0 were calculated, in a supercell of 112 atoms whose images lie 15.0 Å apart. There, at one mean-value k-point, away from Γ, VASP relaxed nine defect structures with PBEsol, and then, with r²SCAN+rVV10, the best at each charge that the defect held. A relaxation stops, often at its first step in the second functional, once it is predicted to gain under 4 meV more in the first or 8 meV in the second, and that gain is counted. One that runs out of steps may have up to 50 meV left. The size correction (after Kumagai and Oba) uses a static permittivity taken as 7.8 to 11.7 by axis. In our DFT code's perturbation theory with r²SCAN a polar vibration is too near zero in frequency to fix the permittivity, and that vibration is taken as real and very soft. Of three sites it is on the one that is lowest at a charge of +2, by 0.44 and 0.59 eV in PBEsol. Its other charges were started only there, and on another site its levels may differ. Of the eight sites that Se has, only three were calculated.", "VASP then ran HSE06 on three of the defect's structures and on the perfect cell, with the atoms held. Those are the states that were stable in r²SCAN or might become so, and the hybrid hasn't tested any other charge. The valence-band top is the perfect cell's highest level, moved by r²SCAN's step from its k-point to the true top, and the gap of 2.0 eV is HSE06's by our DFT code. These values leave out spin–orbit coupling, which narrows the ground state's gap by 0.08 eV.", "As the Fermi level rises through the gap, the defect's charge goes from +2 to 0. (+2/0) lies 0.36 eV above the valence-band top and 1.65 eV below the conduction-band bottom. It takes more than one electron at once, but there the charge +1 lies 0.05 eV higher, so near that a negative U isn't shown. No negative state was found to be stable in the gap.", "Counting from the valence-band top, the study from r²SCAN+rVV10's energies, in the same gap, has (+2/+1) at 0.27 eV; (+1/0) at 0.30 eV.", "At a charge of +2, its nearest Sn (at first 2.49 Å away) moves about 0.6 Å outwards, and its nearest Cd (at first 2.66 Å away) moves about 0.7 Å outwards, and two Se have formed a bond of 2.56 Å. At a charge of 0, its nearest Sn (at first 2.49 Å away) moves about 0.45 Å inwards, and its nearest Cd (at first 2.66 Å away) moves about 0.05 Å inwards.", "No run was made at a negative charge, since the search stops where PBEsol shows no level of the defect's own for more electrons, so such a state isn't ruled out."]}, "run_times": {"this_property": ["Our DFT code, r²SCAN single point, 2 runs (56 atoms): 22 s (6 k-points) and 2.6 min (24 k-points) on 16 vCPUs.", "Our DFT code, r²SCAN single point with band energies, 3 runs (56 atoms, 6 k-points): from 2.4 min (bands at 27 k-points) to 6.4 min (bands at 14 k-points) on 16 vCPUs (Intel Xeon), summing to 13 min.", "Our DFT code, HSE06 single point with band energies (56 atoms, 4 k-points, bands at 1 k-point): 24 min on 32 vCPUs (Intel Xeon).", "Our DFT code, r²SCAN single point with band energies (56 atoms, 18 k-points, bands at 4 k-points): 55 s on 16 vCPUs (AMD EPYC).", "Our DFT code, r²SCAN DFPT Γ-point phonons, permittivity and Born charges with their ground state (56 atoms, 12 k-points, 24-point k-mesh for the density and further k-points of its own for the field's response): 31 min on 16 vCPUs (AMD EPYC).", "pydefect, finite-size charge corrections, 10 runs: 2 to 3 s each on 4 vCPUs, summing to 25 s.", "Its runs, timed or not, include those on the perfect crystal, and the semilocal search for the defect's structures."]}}